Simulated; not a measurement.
{"formula": "W2MoSe6", "space_group": "P-6m2", "property": "point defect", "of": {"defect": "Se vacancy", "site": ["Se", "2h", "1/3", "2/3", 0.4052]}, "method": {"name": "DD-RSH-CAM supercell at one k-point, with the atoms held where r²SCAN+rVV10 left them after a search in PBEsol, and corrected for its size", "program": "VASP 6.6.1, with our DFT code for the band gap and the permittivities, and pydefect 0.10.1 for the correction", "known_error": "Seven anion vacancies' levels were 0.2 eV from measured ones on average."}, "notes": ["The remaining notes are on the crystal's structure and ground state.", "The gap in r²SCAN+rVV10 is typically 20 to 30% too narrow, by our tests."], "caution": "Some of these results are doubtful; see the notes after them.", "structure": {"cell": {"a": 3.301, "c": 20.302}, "sites": [["W", "2g", 0, 0, 0.3232], ["Mo", "1c", "1/3", "2/3", 0], ["Se", "2g", 0, 0, 0.0817], ["Se", "2h", "1/3", "2/3", 0.2412], ["Se", "2h", "1/3", "2/3", 0.4052]], "relaxed_in": "r²SCAN+rVV10", "starting_structure": "a calculated one from the Alexandria database"}, "values": {"stable_charges": null, "transition_levels": null}, "ground_state": {"method": "r²SCAN+rVV10", "program": "our DFT code", "energy_above_hull_meV_per_atom": 11, "magnetic_order": "none"}, "notes_on_the_results": {"notes": ["Charges from +2 to −2 were calculated, in a supercell of 81 atoms whose images lie 9.9 Å apart. There, at one mean-value k-point, away from Γ, VASP relaxed eleven defect structures with PBEsol, and then, with r²SCAN+rVV10, the best at each charge that the defect held. A relaxation stops, often at its first step in the second functional, once it is predicted to gain under 4 meV more in the first or 8 meV in the second, and that gain is counted. One that runs out of steps may have up to 50 meV left. The size correction (after Kumagai and Oba) uses a static permittivity of 5.6 to 14.7 by axis. Of three sites it is on the one that is lowest at a charge of +2, by 0.07 and 0.10 eV in PBEsol. Its other charges were started only there, and on another site its levels may differ.", "VASP then ran DD-RSH-CAM on three of the defect's structures and on the perfect cell, with the atoms held. Those are the states that were stable in r²SCAN or might become so, and the hybrid hasn't tested any other charge. The valence-band top is the perfect cell's highest level, moved by r²SCAN's step from its k-point to the true top, and the gap of 1.5 eV is DD-RSH-CAM's by our DFT code. These values leave out spin–orbit coupling, which narrows the ground state's gap by 0.08 eV. DD-RSH-CAM's share of exact exchange falls from 100% at short range to 9% at long range, which is the inverse of the crystal's electronic permittivity, and is half way between at 0.4 Å. Where a band edge is made of d levels whose shell isn't full, DD-RSH-CAM's gap can be far too wide: by 1 to 3 eV in the monoxides from MnO to NiO (Liu et al., 2020, J. Phys.: Condens. Matter 32, 015502). In our tests it is 0.7 eV too wide in TiO₂, whose shell is empty, and in LiCoO₂, whose cobalt has no moment, it is 6.5 eV where HSE06 gives 4.2.", "Its levels in DD-RSH-CAM aren't settled, since not every run finished soundly.", "Counting from the valence-band top, the study from r²SCAN+rVV10's energies, in HSE06's gap of 1.5 eV, has (0/−1) at 1.31 eV. That puts (0/−1) 0.23 eV below HSE06's conduction-band bottom.", "These further numbers aren't settled. By DD-RSH-CAM's own states, at 0 and −1, (0/−1) lies 0.09 eV below the conduction-band bottom.", "The remaining notes are on the crystal's structure and ground state.", "The crystal lies 11 meV per atom above another structure of this formula, one from our own calculations in space group Cmcm."]}, "run_times": {"this_property": ["Our DFT code, r²SCAN DFPT permittivity and Born charges with their ground state (9 atoms, 200 k-points, further k-points of its own for the field's response): 32 s on 16 vCPUs (AMD EPYC).", "Our DFT code, RPA@r²SCAN dielectric matrix at one q-point with its ground state (9 atoms, 9 k-points, 799 empty bands, 150 eV screening cutoff): 41 s on 16 vCPUs (Intel Xeon).", "Our DFT code, DD-RSH-CAM single point (9 atoms, 128 k-points): 56 s on 16 vCPUs (Intel Xeon).", "Our DFT code, DD-RSH-CAM's screened stand-in single point with band energies (9 atoms, 128 k-points, bands at 3 k-points): 97 s on 16 vCPUs (Intel Xeon).", "Our DFT code, r²SCAN single point, 2 runs (9 atoms): 13 s (98 k-points) and 17 s (242 k-points) on 4 vCPUs (AMD EPYC).", "Our DFT code, r²SCAN single point with band energies, 2 runs (9 atoms, 98 k-points): 18 s (bands at 23 k-points) and 23 s (bands at 47 k-points) on 4 vCPUs (AMD EPYC).", "Our DFT code, HSE06 single point with band energies (9 atoms, 128 k-points, bands at 3 k-points): 95 s on 16 vCPUs (Intel Xeon).", "Our DFT code, r²SCAN single point with band energies (9 atoms, 162 k-points, bands at 4 k-points): 18 s on 4 vCPUs (Intel Xeon).", "Our DFT code, r²SCAN DFPT Γ-point phonons, permittivity and Born charges with their ground state (9 atoms, 200 k-points, further k-points of its own for the field's response): 99 s on 16 vCPUs (Intel Xeon).", "pydefect, finite-size charge corrections, 12 runs: 2 to 4 s each on 4 vCPUs, summing to 31 s.", "Its runs, timed or not, include those on the perfect crystal, and the semilocal search for the defect's structures."]}}